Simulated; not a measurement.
{"formula": "C10H8CdN2O2S2", "space_group": "P2_1/c", "property": "lattice thermal conductivity", "of": {"temperature_K": 600}, "method": {"name": "the phonons' Boltzmann equation with three-phonon, four-phonon and isotope scattering, and wave-like tunnelling between branches, on forces from r²SCAN+rVV10", "program": "The DFT code, phono3py 4.13 and FourPhonon 1.3, with our own scripts for the force constants", "known_error": "In our tests near 300 K, some in PBEsol, crystals that were too anharmonic for this method or had imaginary modes came out at 0.3 to 4 times the measured value."}, "notes": ["Wavevectors q are in the reciprocal axes of the conventional cell.", "The remaining notes are on the crystal's structure and ground state.", "The gap in r²SCAN+rVV10 is typically 20 to 30% too narrow, by our tests."], "caution": "Some of these results are doubtful; see the notes after them.", "structure": {"cell": {"a": 9.93, "b": 3.749, "c": 14.427, "beta": 101.24}, "sites": [["N", "4e", 0.1539, 0.0127, 0.3728], ["H", "4e", 0.0662, 0.7445, 0.7493], ["H", "4e", 0.2855, 0.6868, 0.1938], ["H", "4e", 0.4828, 0.2417, 0.4452], ["H", "4e", 0.5023, 0.5718, 0.799], ["Cd", "2a", 0, 0, 0], ["C", "4e", 0.162, 0.6441, 0.7893], ["C", "4e", 0.2669, 0.1571, 0.4312], ["C", "4e", 0.2846, 0.6779, 0.7601], ["C", "4e", 0.3926, 0.1265, 0.401], ["C", "4e", 0.4027, 0.543, 0.818], ["O", "4e", 0.0311, 0.0156, 0.3972], ["S", "4e", 0.2541, 0.1461, 0.0363]], "relaxed_in": "r²SCAN+rVV10", "starting_structure": "a measured one from the Crystallography Open Database"}, "values": {"conductivity_W_per_m_K": null}, "ground_state": {"method": "r²SCAN+rVV10", "program": "dft", "energy_above_hull_meV_per_atom": 351, "magnetic_order": "none"}, "notes_on_the_results": {"notes": ["The conductivity isn't settled, since the calculation gives its phonons a mean width of 10.7% of their frequencies, which is too wide for the method, whose limit is 8%. That width may be the method's error, since the crystal has stiff bonds, with phonons up to 3232 cm⁻¹, and where such bonds swing, as in a molecular ion, this method can overstate four-phonon scattering. Without four-phonon scattering, whose calculated rates are unsure once they are so high, the mean width would be 3.5%. The fitted force constants give no imaginary phonon.", "Much of the heat would pass by tunnelling between modes, which this method overestimates in a crystal of weakly bound layers, chains or molecules. The solution itself came to 1.30 W/(m K), as a mean over directions. That and the figures below may be far off, and count as no values. In our tests, crystals that were too anharmonic mostly came out at 0.4 to 0.9 times their measured conductivities, but CuI at 4 times. The force constants were fitted to the forces in 70 randomly displaced supercells, with Born charges found by perturbation theory with r²SCAN.", "By direction, the solution came to 1.54 W/(m K) along a, 0.92 along b and 1.39 along c, and its principal values are 0.92, 1.36 and 1.60. The lowest lies along b. The lowest isn't settled, since much of it is tunnelling between modes, which this method overestimates across weakly bound layers or chains. The middle principal value, 1.36, may be too high, since 81% of it is tunnelling between modes, which this method overestimates across weakly bound chains or molecules.", "The heat capacity is 2.63 MJ/(m³ K). In displacements as large as classical thermal motion's, the cubic forces are 17% of the harmonic ones. The strongest bonds set that figure, which says little of a loosely held atom. Over all the modes, most of which carry little heat, the phonons' widths are on average 10.7% of their frequencies, and would be 3.5% without four-phonon scattering. Four-phonon collisions make 33% of the scattering of those that carry the heat.", "Half of the heat is carried by phonons below 35 cm⁻¹, and nine tenths below 117, in a spectrum that reaches 3232 and whose widest gap runs from 1628 to 3166. Half is carried by free paths of over 4.5 nm, in modes that hold 0.69% of the heat capacity. Half is carried by phonons that are faster than 1.7 km/s, and half by those that live longer than 2.6 ps. These medians follow whichever modes still carry the heat, so more scattering can raise them.", "By frequency, in steps of 20 cm⁻¹ from zero, the shares of the heat are 16, 42, 16, 8, 5, 5, 3, 2 and 1%, with 4% above 180. By branch, counted from the lowest at each wavevector, the first 6 carry 29, 19, 11, 6, 6 and 3%, and the other 144 together 26%.", "These are the 8 modes with the largest shares of the heat on this mesh of 81 wavevectors, each with its number of equivalent wavevectors, its frequency, speed and lifetime, and their joint share: branch 1 at q = (0, 0, 1/3), ×2, 16 cm⁻¹, 2.2 km/s, 13 ps, 6.1%; branch 2 at q = (0, 1/9, 1/3), ×4, 24 cm⁻¹, 2.0 km/s, 7.2 ps, 6.1%; branch 1 at q = (0, 1/9, 1/3), ×4, 22 cm⁻¹, 1.7 km/s, 9.4 ps, 5.7%; branch 1 at q = (0, 1/9, 0), ×2, 18 cm⁻¹, 1.8 km/s, 12 ps, 5.0%; branch 1 at q = (1/3, 1/9, −1/3), ×4, 30 cm⁻¹, 1.7 km/s, 4.8 ps, 3.2%; branch 2 at q = (0, 0, 1/3), ×2, 16 cm⁻¹, 2.0 km/s, 7.4 ps, 2.8%; branch 3 at q = (0, 1/9, 0), ×2, 34 cm⁻¹, 2.4 km/s, 3.9 ps, 2.8%; branch 3 at q = (0, 0, 1/3), ×2, 27 cm⁻¹, 2.4 km/s, 5.0 ps, 2.8%. The modes nearest Γ also stand for the longer waves that the mesh misses, so their shares, and those of the lowest frequencies, depend on the mesh. The four-phonon rates are sampled at random, so the lifetime and share of a mode that is scattered mostly that way can be far off.", "It would be 17% higher without four-phonon scattering, the same with one isotope of each element, and the same by relaxation times, which treat every collision as resisting the flow. Tunnelling between modes gives 78% of it, or 1.0 W/(m K), which is left out of the shares of the heat above. Our own correction for the longest sound waves, which phono3py's mesh samples poorly, gives 4% of the conductivity. In grains of 100 nm, whose walls scatter every phonon, it is 1.27 W/(m K), or 98% as much. That includes 1.0 W/(m K) of tunnelling, which was calculated again with the walls' scattering added to the modes' widths. Of the heat in those grains, tunnelling aside, half is carried below 35 cm⁻¹ and nine tenths below 121, and the lowest three branches carry 57%. Tunnelling isn't calculated again for the mean values without four-phonon scattering and with one isotope of each element, but is held at 1.0 W/(m K).", "By the fitted force constants, the lowest optical mode at Γ is 34 cm⁻¹, with 47% of its kinetic energy on Cd, 24% on C and 18% on S; and the lowest mode of the waves that double the cell, at q = (0, 0, 1/2), is 22 cm⁻¹, with 38% of its kinetic energy on C, 28% on Cd and 17% on S. Under 40 cm⁻¹ the fit can be off by tens of cm⁻¹, and can hide a weak instability. A mode can be low because its atoms are heavy, so these shares needn't show which atom is held most loosely.", "At 600 K its phonons are strongly damped. Heat then also shifts their frequencies, which is left out, and can change the value by a third or more. The widths and the four-phonon share may be too high, and the conductivity too low, since the crystal has stiff bonds, with phonons up to 3232 cm⁻¹, and where such bonds swing, as in a molecular ion, this method can overstate four-phonon scattering. Hydrogen's zero-point motion is large, and its effect on the force constants is left out. In our test, r²SCAN gave LiH 1.5 times its measured conductivity, and NaH 3 times a pressed pellet's.", "A separate calculation of its harmonic spectrum, by frozen waves, found no imaginary mode at its own wavevectors."]}, "run_times": {"this_property": ["Drawing of randomly displaced supercells: 8 s on 4 vCPUs (Intel Xeon).", "r²SCAN+rVV10 single point, 74 runs: from 10 s (200 atoms, 2 k-points) to 58 s (250 atoms, 2 k-points) on 16 vCPUs, summing to 31 min.", "r²SCAN DFPT permittivity and Born charges with their ground state (50 atoms, 30 k-points, further k-points of its own for the field's response): 47 s on 16 vCPUs (Intel Xeon).", "phono3py and FourPhonon, phonon Boltzmann transport with three-phonon scattering and randomly sampled four-phonon processes, after a fit of force constants to given forces (50 atoms, 81 three-phonon q-points): 19 min on 16 vCPUs (AMD EPYC).", "Together these used 13 vCPU-hours."]}}